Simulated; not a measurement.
{"formula": "In7GaP8", "space_group": "F-43m", "property": "point defect", "of": {"defect": "P vacancy", "site": ["P", "16e", 0.875, 0.875, 0.875]}, "method": {"name": "HSE06 supercell at one k-point, with the atoms held where r²SCAN+rVV10 left them after a search in PBEsol, and corrected for its size", "program": "VASP 6.6.1, with our DFT code for the band gap and the permittivities, and pydefect 0.10.1 for the correction", "known_error": "Seven anion vacancies' levels were 0.5 eV from measured ones on average."}, "caution": "The crystal's structure or ground state is in some doubt; see the notes after the results.", "values": {"host_band_gap_eV": 1.41, "stable_charges": [1, -1], "further_charges_may_be_stable": true, "transition_levels": [{"charges": "+1/-1", "above_valence_band_eV": 1.12, "below_conduction_band_eV": 0.28}]}, "structure": {"cell": {"a": 11.661}, "sites": [["In", "4a", 0, 0, 0], ["In", "24g", 0.0004, 0.25, 0.25], ["Ga", "4b", 0.5, 0.5, 0.5], ["P", "16e", 0.3804, 0.3804, 0.3804], ["P", "16e", 0.875, 0.875, 0.875]], "relaxed_in": "r²SCAN+rVV10", "starting_structure": "an ordered model of a disordered alloy, made by putting other elements into a structure from the Materials Project or the Crystallography Open Database and relaxing it with the learned potential PET-OMat"}, "ground_state": {"method": "r²SCAN+rVV10", "program": "our DFT code", "energy_above_hull_meV_per_atom": 14, "magnetic_order": "none"}, "notes_on_the_results": {"notes": ["Charges from +3 to −3 were calculated, in a supercell of 64 atoms whose images lie 11.7 Å apart. There, at one mean-value k-point, away from Γ, VASP relaxed 19 defect structures with PBEsol, and then, with r²SCAN+rVV10, the best at each charge that the defect held. A relaxation stops, often at its first step in the second functional, once it is predicted to gain under 4 meV more in the first or 8 meV in the second, and that gain is counted. One that runs out of steps may have up to 50 meV left. The size correction (after Kumagai and Oba) uses a static permittivity of 12.5. Of two sites it is on the one that is lowest at a charge of +3, by 0.32 eV in PBEsol. Its other charges were started only there, and on another site its levels may differ.", "VASP then ran HSE06 on four of the defect's structures and on the perfect cell, with the atoms held. Those are the states that were stable in r²SCAN or might become so, and the hybrid hasn't tested any other charge. The valence-band top is the perfect cell's highest level, moved by r²SCAN's step from its k-point to the true top, and the gap of 1.4 eV is HSE06's by our DFT code.", "As the Fermi level rises through the gap, the defect's charge goes from +1 to −1. (+1/−1) lies 1.12 eV above the valence-band top and 0.28 eV below the conduction-band bottom. It takes more than one electron at once, but there the charge 0 lies 0.01 eV higher, so near that a negative U isn't shown.", "Counting from the valence-band top, the study from r²SCAN+rVV10's energies, in the same gap, has (+1/0) at 0.98 eV; (0/−1) at 1.03 eV.", "At a charge of +1, its 4 nearest In (at first 2.53 Å away) move by up to 0.4 Å outwards and 0.5 Å inwards. At a charge of −1, its 4 nearest In (at first 2.53 Å away) move by 0.3 to 0.5 Å inwards.", "The remaining notes are on the crystal's structure and ground state.", "At its size, the gap in r²SCAN+rVV10 is typically 20 to 40% too narrow, by our tests, and can be under half the real one."]}, "run_times": {"this_property": ["Our DFT code, r²SCAN single point, 2 runs (16 atoms): 5 s (3×3×3 k-mesh) and 8 s (5×5×5 k-mesh) on 4 vCPUs (AMD EPYC).", "Our DFT code, r²SCAN single point with band energies, 3 runs (16 atoms): from 6 s (3×3×3 k-mesh, bands at 2 k-points) to 12 s (3×3×3 k-mesh, bands at 22 k-points) on 4 vCPUs (AMD EPYC), summing to 28 s.", "Our DFT code, HSE06 single point (16 atoms, 4×4×4 k-mesh): 46 s on 16 vCPUs (AMD EPYC).", "Our DFT code, r²SCAN DFPT Γ-point phonons, permittivity and Born charges with their ground state (16 atoms, 4×4×4 k-mesh, 6×6×6 k-mesh for the density and further k-points of its own for the field's response): 83 s on 16 vCPUs (AMD EPYC).", "pydefect, finite-size charge corrections, 23 runs: 2 to 3 s each on 4 vCPUs, summing to 50 s.", "Its runs, timed or not, include those on the perfect crystal, and the semilocal search for the defect's structures."]}}